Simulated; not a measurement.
{"formula": "Mg3Pd4Si", "space_group": "I4/mmm", "property": "relaxed structure and formation energy", "method": {"name": "r²SCAN", "program": "dft", "known_error": "On alloys and other crystals with few anions or none in our tests, it missed measured formation enthalpies by 0.05 eV per atom and volumes by 1.5% on average. Its competing phases and elements may have used any of our builds. Put on one zero, their energies agreed within 0.13 meV per atom in nine of ten, but about one magnetic run in fifty ended in another state."}, "notes": ["A learned potential took the relaxation's first steps, and DFT finished it. No distortion of lower symmetry was looked for, except any that an order of spins or orbitals brings, so the crystal may be unstable against one.", "The hull is built from a list of measured and predicted phases of these elements, in the same method. Most of those were relaxed by a learned potential and then loosely by DFT, which in a few left the potential's cell as it was.", "In our tests the cohesive energies of 22 transition metals missed by 0.4 eV per atom on average, and a compound carries its elements' errors in proportion.", "The states at the Fermi level are averaged over about 0.1 eV.", "A label such as Mg1 counts that element's sites, in the structure's order.", "The formation energy is relative to hcp Mg, fcc Pd (ferromagnetic in r²SCAN, unlike the real metal; the moments lower that metal by about 10 meV per Pd atom) and diamond Si.", "Our list of phases has no other structure of this formula, so none was compared."], "values": {"formation_energy_eV_per_atom": -0.68, "energy_above_hull_meV_per_atom": 22, "cohesive_energy_eV_per_atom": 3.95, "band_gap_eV": 0.0, "states_at_fermi_level_per_eV_per_atom": 0.39, "unenhanced_sommerfeld_coefficient_mJ_per_K2_per_mol_of_atoms": 0.92, "density_g_per_cm3": 7.26, "volume_Å3_per_atom": 15.06, "magnetic_order": "none", "dimensions_of_bonding": 3, "is_polar": false, "nearest_neighbours_Å": {"Mg–Pd": 2.62, "Pd–Si": 2.62}, "neighbours": {"Mg1": "8 Pd at 2.62 Å and 4 Si at 3.05 Å", "Mg2": "8 Pd (4 at 2.77 and 4 at 2.78 Å) and 4 Mg at 3.05 Å", "Pd": "6 Mg (2 at 2.62, 2 at 2.77 and 2 at 2.78 Å), 2 Si at 2.62 Å and 5 Pd (1 at 2.98 and 4 at 3.05 Å)", "Si": "8 Pd at 2.62 Å and 4 Mg at 3.05 Å [2 more Mg at 3.24 Å]"}, "lowest_mixture_of_other_formulas": [{"formula": "MgPd", "space_group": "Pm-3m", "share_of_atoms": 0.5, "formation_energy_eV_per_atom": -0.717, "structure_is_from": "the Materials Project"}, {"formula": "MgPd2Si", "space_group": "Cmcm", "share_of_atoms": 0.5, "formation_energy_eV_per_atom": -0.687, "structure_is_from": "OQMD"}], "energy_above_that_mixture_meV_per_atom": 22}, "structure": {"cell": {"a": 4.312, "c": 12.956}, "sites": [["Mg", "2a", 0, 0, 0], ["Mg", "4e", 0, 0, 0.2503], ["Pd", "8g", 0, 0.5, 0.1151], ["Si", "2b", 0, 0, 0.5]], "relaxed_in": "r²SCAN", "before_relaxation": {"source": "a calculated one from the Alexandria database", "space_group": "I4/mmm", "cell": {"a": 4.283, "c": 13.471}, "sites": [["Mg", "2a", 0, 0, 0], ["Mg", "4e", 0, 0, 0.2495], ["Pd", "8g", 0, 0.5, 0.1145], ["Si", "2b", 0, 0, 0.5]]}}, "notes_on_the_results": {"notes": ["The relaxed crystal is itself among the listed phases, one from Alexandria.", "No lower state came from starting with parallel spins."]}, "run_times": {"relaxation_and_ground_state": ["The learned potential PET-MAD, first guess at the structure, which DFT may not use (8 atoms): 12 s on 4 vCPUs (AMD EPYC).", "r²SCAN single point, 5 runs (8 atoms): from 5 s (72 k-points, spin-polarised) to 35 s (800 k-points) on 4 vCPUs, summing to 79 s.", "r²SCAN relaxation, 2 runs (8 atoms): 7 s (288 k-points, 6 steps) and 28 s (800 k-points, 7 steps) on 4 vCPUs (AMD EPYC).", "r²SCAN single point with band energies (8 atoms, 400 k-points, bands at 172 k-points): 14 s on 4 vCPUs (Intel Xeon 6975P-C).", "Together these used 9.3 vCPU-minutes."]}}